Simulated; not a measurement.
{"formula": "NiMnIO6", "space_group": "C2/c", "property": "electric field gradients and quadrupole couplings", "method": {"name": "r²SCAN+U (U = 2.4 eV on Ni and 1.7 eV on Mn)", "program": "our DFT code", "known_error": "In our tests on 74 crystals, none a known magnet or with a U, 83 quadrupole couplings lay typically 10% from the measured ones, but small ones can be far off, and in four salts with nearly degenerate d orbitals Fe's Mössbauer splittings were mostly 1.6 to 3 times too large."}, "notes": ["The gradients are for atoms at rest. Vzz is the tensor's principal value of largest size. A coupling is the size of eQVzz/h, for the isotope's tabulated quadrupole moment Q (Stone, IAEA, INDC(NDS)-0833, 2021). A site's number counts its element's sites in the structure's order.", "Spin–orbit coupling is left out, which can move the gradients at and beside I. In our tests it moved some heavy elements' by next to nothing, and Bi's in Bi₂Se₃ by over half.", "The gradient at Ni is less sure than the known error says. In our repeats of gradients over 0.3 × 10²¹ V/m² that passed our other checks, our DFT code's and VASP's sizes differed by over a quarter at 17 of 48 sites of Ni and 12 of 44 of Ir, against 4% of all others.", "The gradients are those of the magnetic state, whose order, uneven filling of the orbitals or slight distortion can give a site a gradient or an asymmetry that the structure's symmetry forbids. Where it makes a site's atoms differ, the largest is given. An NQR line leaves out the hyperfine field of that order, which would split it.", "The remaining notes are on the crystal's structure and ground state.", "In our tests on oxides, the gap in r²SCAN with a U missed measured ones by 0.5 eV on average, and was about as often too wide as too narrow.", "r²SCAN+U can choose the wrong magnetic order, or give one to a crystal that really has none.", "With a U, an order of the d orbitals can distort a crystal far more than it really does."], "caution": "Some of these results are doubtful; see the notes after them.", "structure": {"cell": {"a": 5.006, "b": 8.742, "c": 8.825, "beta": 92.15}, "sites": [["Ni", "4e", 0, 0.3451, 0.25], ["Mn", "4a", 0, 0, 0], ["I", "4e", 0, 0.6785, 0.25], ["O", "8f", 0.1605, 0.4808, 0.8705], ["O", "8f", 0.1624, 0.1645, 0.872], ["O", "8f", 0.1985, 0.1807, 0.3655]], "relaxed_in": "r²SCAN+U (U = 2.4 eV on Ni and 1.7 eV on Mn)", "starting_structure": "a calculated one from the Alexandria database"}, "values": {"sites": {"Ni": {"Vzz_1e21_V_per_m2": 2.34, "asymmetry": 0.12, "isotope": "61Ni", "quadrupole_coupling_size_MHz": 9.15, "highest_NQR_line_MHz": 4.59}, "Mn": {"Vzz_1e21_V_per_m2": -3.91, "asymmetry": 0.55, "isotope": "55Mn", "quadrupole_coupling_size_MHz": 31.2, "highest_NQR_line_MHz": 8.89}, "I": {"Vzz_1e21_V_per_m2": -9.7, "asymmetry": 0.02, "Vzz_axis": "towards a neighbouring O", "isotope": "127I", "quadrupole_coupling_size_MHz": 161, "highest_NQR_line_MHz": 48.4}, "O1": {"Vzz_1e21_V_per_m2": 13.8, "asymmetry": 0.9, "isotope": "17O", "quadrupole_coupling_size_MHz": 8.52, "highest_NQR_line_MHz": 2.29}, "O2": {"Vzz_1e21_V_per_m2": 13.2, "asymmetry": 1.0, "isotope": "17O", "quadrupole_coupling_size_MHz": 8.15, "highest_NQR_line_MHz": 2.16}, "O3": {"Vzz_1e21_V_per_m2": 15.1, "asymmetry": 0.68, "isotope": "17O", "quadrupole_coupling_size_MHz": 9.33, "highest_NQR_line_MHz": 2.6}}}, "ground_state": {"method": "r²SCAN+U", "program": "our DFT code", "energy_above_hull_meV_per_atom": 79, "magnetic_order": "ferromagnetic", "kind_of_order_is_decided_in_this_method": false}, "notes_on_the_results": {"notes": ["By Löwdin's projections, I's p orbital along the axis of Vzz holds 0.82 electrons, and the two across it 0.83 each on average. These counts move charge from anions to cations, so they compare only between sites with like neighbours, and to about 0.03 electron. In our tests an imbalance of under 0.2 electron followed the gradient poorly.", "Where the asymmetry is near 1, Vzz's sign and axis say little.", "The remaining notes are on the crystal's structure and ground state.", "The crystal's relaxation began in space group P-31c with 18 atoms in the primitive cell, and didn't keep that symmetry.", "The magnetic order is undecided, since the lowest states are too close to rank with confidence.", "The gap depends on the order: in r²SCAN+U and on the same k-points, another state, with opposed spins and no net moment, has a gap of 0.57 eV.", "The electrons with a U may settle in several states, and this is the lowest that a search found in this cell."]}, "run_times": {"this_property": ["Our DFT code, r²SCAN+U single point with electric field gradients, 2 runs (36 atoms, spin-polarised): 3.1 min (144 k-points) and 3.2 min (240 k-points) on 16 vCPUs (Intel Xeon).", "Our DFT code, r²SCAN+U single point (36 atoms, 300 k-points, spin-polarised): 3.9 min on 16 vCPUs (Intel Xeon).", "Together these used 2.7 vCPU-hours."]}}